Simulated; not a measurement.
{"formula": "BaCa2Zn4", "space_group": "Immm", "property": "Bader charges", "method": {"name": "r²SCAN, with Bader's analysis of the density", "program": "our DFT code", "known_error": "In our tests on over 100 crystals, our DFT code's and VASP's mean charges of an element differed by 0.01 e in the median, and by about 0.3 e at most, in perchlorates, where our DFT code's match a calculation with all the electrons."}, "notes": ["Sites are numbered by element in the order of the structure's list, and are given only where an element's atoms differ by 0.05 e or more.", "A Bader charge is not an oxidation state: in a salt it's usually smaller, and in an alloy it also counts how the atoms share the space.", "Our own script averages the atoms' charges, and gives any maximum of the density on a bond between two like atoms of a non-metal or metalloid to those atoms.", "Electrons between the atoms, as in an electride, count as an atom's unless the density has a maximum there."], "structure": {"cell": {"a": 4.352, "b": 4.399, "c": 19.946}, "sites": [["Ba", "2a", 0, 0, 0], ["Ca", "4j", 0.5, 0, 0.3091], ["Zn", "4i", 0, 0, 0.4229], ["Zn", "4j", 0.5, 0, 0.1432]], "relaxed_in": "r²SCAN", "starting_structure": "a calculated one from the Alexandria database"}, "values": {"mean_charges_e": {"Ba": 1.16, "Ca": 1.31, "Zn": -0.95}, "charges_of_unlike_sites_e": {"Zn1": -0.7, "Zn2": -1.19}, "mean_basin_volumes_Å3": {"Ba": 28.8, "Ca": 17.4, "Zn": 31.8}}, "ground_state": {"method": "r²SCAN", "program": "our DFT code", "energy_above_hull_meV_per_atom": 60, "magnetic_order": "none"}, "run_times": {"this_property": ["Our DFT code, r²SCAN single point with Bader charges (7 atoms, 512 k-points): 29 s on 4 vCPUs (AMD EPYC)."]}}